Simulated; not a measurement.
{"formula": "Tl3Mg2Br7", "space_group": "Cmmm", "property": "spin–orbit splittings at the band edges", "method": {"name": "r²SCAN with spin–orbit coupling", "program": "dft", "known_error": "In our tests on 11 semiconductors with no atom heavier than tellurium, r²SCAN's split-off energies were typically 5% under the measured ones (in Carrier and Wei, arXiv:cond-mat/0403409), while its gaps are usually too narrow, and its spin splittings have had only one test against measurement (Sakano et al., arXiv:1205.3005)."}, "notes": ["The bands, and so the gap, were made self-consistent with spin–orbit coupling, with no atom moved.", "The crystal has an inversion, which with time reversal keeps every level twofold, so no band's spins are split.", "Coordinates of k are in the reciprocal axes of the conventional cell.", "The remaining notes are on the crystal's structure and ground state.", "Without spin–orbit coupling, the gap in r²SCAN+rVV10 of a halide of Tl or Pb is typically about 10% too narrow.", "With spin–orbit coupling a gap in r²SCAN+rVV10 is usually too narrow, so it needn't be nearer the real one than the gap without."], "caution": "The crystal's structure or ground state is in some doubt; see the notes after the results.", "values": {"r²SCAN_gap_without_the_coupling_eV": 3.34, "r²SCAN_gap_with_the_coupling_eV": 3.02, "valence_top_at": "near k = (0.4, 0.04, 0.38)", "conduction_bottom_at": "zone-boundary point k = (0, 1, 0)", "valence_spin_splitting_meV": 0, "valence_spin_splitting_coefficient_α_eV_Å": 0, "conduction_spin_splitting_meV": 0, "conduction_spin_splitting_coefficient_α_eV_Å": 0}, "structure": {"cell": {"a": 5.298, "b": 26.019, "c": 5.15}, "sites": [["Tl", "2a", 0, 0, 0], ["Tl", "4i", 0, 0.1875, 0], ["Mg", "4j", 0, 0.3963, 0.5], ["Br", "2c", 0.5, 0, 0.5], ["Br", "4i", 0, 0.401, 0], ["Br", "4j", 0, 0.0983, 0.5], ["Br", "4j", 0, 0.2979, 0.5]], "relaxed_in": "r²SCAN+rVV10", "starting_structure": "a calculated one from the Alexandria database"}, "ground_state": {"method": "r²SCAN+rVV10", "program": "dft", "energy_above_hull_meV_per_atom": 60, "magnetic_order": "none"}, "notes_on_the_results": {"notes": ["Without the coupling, neither edge is a threefold level that lies clear of the other bands, so no split-off energy is given.", "The remaining notes are on the crystal's structure and ground state.", "The crystal's strongest bonds, judged by their lengths, formed layers before its relaxation, and now form a three-dimensional network."]}, "run_times": {"this_property": ["r²SCAN single point, 2 runs (12 atoms): 15 s (36 k-points) and 23 s (100 k-points) on 4 vCPUs (Intel Xeon).", "r²SCAN single point with band energies, 4 runs (12 atoms, 36 k-points): from 14 s (bands at 48 k-points) to 25 s (bands at 36 k-points) on 4 vCPUs (Intel Xeon), summing to 81 s.", "r²SCAN+SOC single point with band energies (12 atoms, 36 k-points, with a search for the band edges over many further k-points): 21 s on 16 vCPUs (Intel Xeon).", "Together these used 14 vCPU-minutes."]}}